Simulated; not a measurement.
{"material": "amorphous SiO₂/largely crystalline HfO₂ with an oxide layer of 75% La and 25% Tl", "family": "dipole layers between amorphous silica and largely crystalline hafnia", "design": {"dopant": "Tl", "codopant": "La", "share": 75}, "added_cations_1e14_per_cm2": {"La": 5.44, "Tl": 1.81}, "method": "Learned potentials made this structure. NEP89 quenched the two films, and PET-MAD relaxed them, and then, with every mass set to 25 u, melted the middle of the stack at 5000 K, held it at 3200 K for 4.5 ps, cooled it to 1400 K in 9 ps and then to 100 K, and relaxed it. r²SCAN at 500 eV (PAW, Γ point, dipole correction) then relaxed it for up to 12 steps, towards 0.12 eV/Å. Atoms tagged 0 stayed where the potentials put them, and those tagged 2 moved as one body. The undoped stacks' and crystalline oxides' values were calculated beforehand in the DFT code, with the same PAW files. A threshold shift is the vacuum step of a blank, which is the same stack with a layer of HfO₂, less this stack's.", "check_against_measurements": "This method missed its check: for six elements, differences between mean shifts were 0.32 V off, where 0.25 was allowed and predicting no change gives 0.44. That supports a large change's direction, and not its size. The other quantities are unchecked. No measured shift was compared for Tl.", "limits": "There is no silicon channel, gate metal or fixed charge, and the layer was put at the interface by hand. The potentials have no explicit long-range electrostatics. PET-MAD's energies favour large dipoles more than r²SCAN's do, so it probably exaggerates differences between layers. The slab's free faces can set its gap. The melt's height is fixed by an assumed volume for each oxide, which the added thickness mostly repeats.", "note": "This is one small glass. Its step scatters from glass to glass by 0.6 to 1.2 V, depending on the layer, so only the mean of many is a prediction. A state's shares are as the DFT code divides it among the atoms, and another division would give other shares.", "zero_of_the_shifts": "The blank only adds HfO₂ to HfO₂, which should shift nothing, yet its vacuum step lies 0.26 ± 0.05 V from that of the stack with no layer, for an unknown cause. So the zero of these shifts is unsure by about that much, and those from the blank were mostly more negative than the measured ones.", "threshold_shift_of_all_cells_V": {"mean": -0.825, "standard_error": 0.069, "cells": 127, "mean_from_the_stack_with_no_layer": -0.556}, "r2SCAN": {"vacuum_step_hafnia_less_silica_eV": -1.415, "slab_gap_eV": 3.139, "highest_filled_state_shares": {"O": 0.64, "Si": 0.03, "Hf": 0.0, "La": 0.01, "Tl": 0.31}, "lowest_empty_state_shares": {"O": 0.43, "Si": 0.19, "Hf": 0.0, "La": 0.08, "Tl": 0.29}, "threshold_shift_V": 0.046, "largest_force_left_eV_per_angstrom": 0.084, "dopants": {"La": {"effective_coordination_number": 5.09, "oxygen_bond_angstrom": 2.411, "share_of_its_oxygens_on_Si": 0.65, "share_of_its_oxygens_on_Hf": 0.48}, "Tl": {"effective_coordination_number": 2.11, "oxygen_bond_angstrom": 2.452, "share_of_its_oxygens_on_Si": 0.6, "share_of_its_oxygens_on_Hf": 0.0}}, "Si_O_Si_bridges": 40, "oxygens_on_one_Si": 16, "O_O_bonds": 0}, "structure_from_the_learned_potentials": {"cell_angstrom": [10.5, 10.5, 29.0], "elements": "O O Si O O O O Si Si O O Si O O O Si O O Si Si Si O O Si O O O Si O O Si Si O O O O O Si Si O O O Si Si O O Si O O Si O O O O O O O O O Si O Si Si O O O O Si Si O O Si Hf O O O Hf Hf O O O Hf O Hf O Hf Hf O O Hf Hf O O O O Hf O O O O Hf Hf O Hf Hf O O O O O O O O O Hf Hf Hf Hf O O O O O Hf O O Hf O O O O Hf O O O Hf Hf O O O Hf O O O O La La La O Tl O O La La Tl O O La O O O O", "tags": "100010111010110001101101111100110011101101010001000101011110010100001000112212121111212222222122211212122112112211121222122111111112122211221221111111111111111111", "positions_angstrom": [[1.117, 0.837, 9.896], [0.514, 7.755, 7.803], [7.578, 5.099, 5.841], [5.448, 2.96, 7.195], [5.921, 9.669, 11.647], [6.96, 9.418, 5.624], [6.034, 7.222, 12.595], [4.082, 2.661, 16.061], [2.697, 0.456, 9.347], [1.35, 4.02, 5.257], [8.097, 8.002, 11.122], [0.034, 3.964, 6.241], [10.282, 9.111, 10.216], [7.841, 9.215, 16.314], [3.249, 5.728, 5.487], [6.077, 6.374, 8.095], [7.47, 6.648, 5.267], [9.946, 6.484, 9.652], [10.026, 0.19, 9.855], [3.808, 7.034, 6.251], [3.748, 5.527, 9.817], [3.868, 3.79, 14.876], [5.039, 7.69, 5.422], [7.251, 8.49, 14.988], [0.492, 0.012, 18.774], [8.544, 0.591, 10.501], [7.78, 2.738, 8.957], [8.18, 5.397, 14.875], [6.71, 7.757, 7.528], [0.316, 5.029, 7.433], [7.357, 1.255, 9.287], [1.676, 7.512, 15.749], [4.504, 6.445, 7.625], [2.979, 3.756, 7.328], [5.642, 9.068, 20.099], [3.145, 7.683, 15.129], [1.616, 5.409, 13.528], [4.164, 3.02, 8.152], [9.655, 7.687, 10.78], [8.247, 7.261, 18.246], [4.05, 3.232, 5.004], [2.192, 5.981, 9.116], [5.555, 2.891, 5.589], [6.903, 8.479, 12.19], [9.461, 0.794, 8.435], [3.743, 1.508, 8.561], [9.966, 0.881, 6.906], [6.036, 1.315, 10.254], [0.534, 10.145, 6.593], [2.902, 4.169, 5.737], [2.411, 9.718, 8.332], [5.497, 6.098, 9.624], [6.595, 4.036, 5.077], [4.818, 1.571, 12.485], [0.008, 2.388, 6.629], [3.561, 5.46, 11.403], [7.13, 4.457, 14.073], [2.589, 2.178, 16.506], [3.601, 0.107, 10.652], [0.559, 6.25, 8.444], [9.084, 4.483, 5.676], [5.086, 0.513, 11.284], [1.488, 8.949, 7.247], [4.164, 3.935, 9.488], [8.576, 0.774, 6.096], [6.12, 1.372, 5.414], [6.996, 5.216, 7.376], [7.029, 0.372, 6.35], [0.335, 6.371, 13.487], [2.605, 8.134, 6.361], [6.599, 0.377, 7.974], [6.583, 7.89, 5.904], [1.625, 1.899, 18.388], [1.464, 6.123, 16.642], [6.509, 5.542, 23.988], [1.59, 0.294, 22.182], [4.144, 3.701, 19.74], [2.701, 9.041, 22.464], [8.964, 1.607, 14.087], [9.366, 3.792, 21.983], [7.691, 6.949, 14.823], [1.748, 5.797, 18.67], [7.59, 3.741, 18.496], [9.095, 3.765, 19.852], [4.066, 2.044, 23.952], [1.857, 9.044, 18.675], [0.114, 0.29, 23.569], [4.12, 0.295, 21.988], [9.315, 2.043, 23.943], [2.704, 2.044, 22.472], [7.95, 5.541, 22.46], [9.313, 5.546, 23.939], [6.51, 9.037, 23.988], [2.893, 1.967, 20.254], [1.257, 2.042, 23.996], [5.365, 0.288, 23.573], [4.117, 3.791, 21.988], [0.134, 2.268, 17.055], [1.383, 2.607, 13.61], [6.836, 3.789, 22.181], [4.568, 7.236, 19.782], [5.364, 7.289, 23.566], [5.415, 2.071, 19.823], [5.364, 3.79, 23.573], [7.952, 2.041, 22.465], [8.133, 5.537, 20.406], [2.987, 5.598, 20.332], [1.587, 3.792, 22.182], [5.373, 5.321, 19.393], [0.06, 2.316, 19.751], [9.364, 7.29, 21.976], [6.837, 0.29, 22.178], [0.69, 7.585, 19.354], [3.129, 7.381, 18.377], [6.686, 1.956, 18.056], [0.112, 3.792, 23.571], [7.084, 9.045, 18.468], [2.7, 5.543, 22.466], [1.256, 5.544, 23.99], [9.368, 0.295, 21.981], [5.646, 8.535, 15.138], [4.115, 7.289, 21.982], [6.509, 2.038, 23.992], [4.427, 0.263, 19.853], [3.019, 9.108, 20.354], [8.201, 0.426, 18.348], [9.431, 0.543, 19.918], [8.098, 2.01, 20.395], [5.689, 5.561, 16.301], [5.64, 0.046, 18.02], [3.049, 0.222, 18.281], [0.112, 7.291, 23.563], [8.482, 9.04, 20.183], [1.583, 7.292, 22.171], [4.067, 9.04, 23.938], [7.95, 9.04, 22.458], [6.868, 5.645, 17.752], [7.645, 9.18, 13.543], [6.834, 7.291, 22.171], [1.258, 9.038, 23.988], [9.34, 7.069, 19.857], [9.316, 9.042, 23.933], [4.065, 5.544, 23.943], [10.406, 5.22, 19.253], [1.521, 8.888, 16.653], [6.75, 2.154, 14.059], [9.391, 0.594, 16.008], [0.99, 3.818, 15.436], [4.796, 1.36, 15.378], [7.335, 4.31, 10.605], [10.397, 7.124, 12.114], [2.437, 3.881, 18.497], [3.101, 3.431, 12.542], [4.089, 9.793, 16.125], [9.91, 2.687, 12.24], [8.444, 5.064, 16.417], [4.917, 3.01, 17.458], [4.908, 6.263, 14.316], [7.382, 1.819, 16.24], [5.793, 7.529, 18.146], [9.641, 5.338, 14.052], [0.497, 7.554, 14.616]]}, "structure_after_r2SCAN": {"cell_angstrom": [10.5, 10.5, 29.0], "elements": "O O Si O O O O Si Si O O Si O O O Si O O Si Si Si O O Si O O O Si O O Si Si O O O O O Si Si O O O Si Si O O Si O O Si O O O O O O O O O Si O Si Si O O O O Si Si O O Si Hf O O O Hf Hf O O O Hf O Hf O Hf Hf O O Hf Hf O O O O Hf O O O O Hf Hf O Hf Hf O O O O O O O O O Hf Hf Hf Hf O O O O O Hf O O Hf O O O O Hf O O O Hf Hf O O O Hf O O O O La La La O Tl O O La La Tl O O La O O O O", "tags": "100010111010110001101101111100110011101101010001000101011110010100001000112212121111212222222122211212122112112211121222122111111112122211221221111111111111111111", "positions_angstrom": [[1.113, 0.852, 9.884], [0.514, 7.755, 7.803], [7.578, 5.099, 5.841], [5.448, 2.96, 7.195], [5.887, 9.646, 11.527], [6.96, 9.418, 5.624], [6.093, 7.178, 12.409], [3.834, 2.554, 15.875], [2.684, 0.463, 9.332], [1.35, 4.02, 5.257], [8.095, 8.065, 10.978], [0.034, 3.964, 6.241], [10.306, 9.122, 10.128], [7.504, 9.148, 16.157], [3.249, 5.728, 5.487], [6.077, 6.374, 8.095], [7.47, 6.648, 5.267], [9.874, 6.48, 9.563], [10.023, 0.199, 9.836], [3.808, 7.034, 6.251], [3.759, 5.521, 9.856], [3.986, 3.583, 14.589], [5.039, 7.69, 5.422], [7.05, 8.398, 14.797], [0.304, -0.132, 18.573], [8.526, 0.562, 10.483], [7.794, 2.731, 8.932], [7.99, 5.364, 14.532], [6.71, 7.757, 7.528], [0.316, 5.029, 7.433], [7.348, 1.264, 9.279], [1.512, 7.318, 15.551], [4.504, 6.445, 7.625], [2.979, 3.756, 7.328], [5.445, 8.909, 19.869], [2.969, 7.465, 14.908], [1.408, 5.21, 13.328], [4.164, 3.02, 8.152], [9.638, 7.715, 10.658], [8.078, 7.133, 17.967], [4.05, 3.232, 5.004], [2.18, 5.985, 9.151], [5.555, 2.891, 5.589], [6.896, 8.482, 12.044], [9.461, 0.794, 8.435], [3.743, 1.508, 8.561], [9.966, 0.881, 6.906], [6.021, 1.342, 10.23], [0.534, 10.145, 6.593], [2.902, 4.169, 5.737], [2.411, 9.718, 8.332], [5.482, 6.096, 9.621], [6.595, 4.036, 5.077], [4.766, 1.53, 12.434], [0.008, 2.388, 6.629], [3.602, 5.45, 11.45], [6.873, 4.58, 13.664], [2.281, 2.322, 16.271], [3.58, 0.088, 10.625], [0.559, 6.25, 8.444], [9.084, 4.483, 5.676], [5.068, 0.506, 11.223], [1.488, 8.949, 7.247], [4.136, 3.931, 9.495], [8.576, 0.774, 6.096], [6.12, 1.372, 5.414], [6.996, 5.216, 7.376], [7.029, 0.372, 6.35], [0.199, 6.257, 13.265], [2.605, 8.134, 6.361], [6.599, 0.377, 7.974], [6.583, 7.89, 5.904], [1.428, 1.787, 18.135], [1.268, 5.936, 16.433], [6.342, 5.415, 23.731], [1.423, 0.167, 21.925], [3.957, 3.58, 19.463], [2.534, 8.914, 22.207], [8.858, 2.008, 14.096], [9.199, 3.665, 21.727], [7.663, 6.925, 14.751], [1.556, 5.675, 18.435], [7.423, 3.634, 18.205], [8.905, 3.655, 19.586], [3.899, 1.917, 23.696], [1.661, 8.921, 18.434], [-0.053, 0.163, 23.312], [3.953, 0.168, 21.731], [9.148, 1.916, 23.687], [2.536, 1.916, 22.216], [7.784, 5.414, 22.204], [9.146, 5.419, 23.683], [6.343, 8.91, 23.732], [2.712, 1.805, 20.003], [1.09, 1.915, 23.739], [5.198, 0.161, 23.316], [3.95, 3.664, 21.732], [-0.152, 2.022, 16.859], [1.202, 2.419, 13.477], [6.669, 3.662, 21.924], [4.387, 7.091, 19.517], [5.197, 7.162, 23.31], [5.222, 1.947, 19.634], [5.197, 3.663, 23.317], [7.785, 1.914, 22.209], [7.952, 5.416, 20.157], [2.845, 5.499, 20.084], [1.42, 3.665, 21.926], [5.202, 5.187, 19.089], [-0.137, 2.2, 19.505], [9.197, 7.163, 21.72], [6.67, 0.163, 21.922], [0.521, 7.451, 19.146], [2.951, 7.264, 18.123], [6.492, 1.822, 17.924], [-0.055, 3.664, 23.315], [6.883, 8.916, 18.261], [2.534, 5.416, 22.21], [1.089, 5.417, 23.733], [9.201, 0.168, 21.725], [5.447, 8.368, 14.787], [3.948, 7.162, 21.726], [6.342, 1.911, 23.736], [4.209, 0.142, 19.602], [2.827, 9.0, 20.101], [8.01, 0.306, 18.118], [9.251, 0.43, 19.667], [7.892, 1.902, 20.122], [5.573, 5.429, 15.972], [5.443, -0.069, 17.861], [2.836, 0.116, 17.991], [-0.055, 7.164, 23.307], [8.293, 8.907, 19.94], [1.416, 7.165, 21.915], [3.9, 8.912, 23.682], [7.784, 8.913, 22.202], [6.692, 5.526, 17.44], [7.593, 9.163, 13.437], [6.668, 7.164, 21.914], [1.091, 8.911, 23.732], [9.154, 6.942, 19.585], [9.149, 8.915, 23.677], [3.898, 5.417, 23.687], [10.189, 5.105, 18.953], [1.359, 8.707, 16.429], [6.447, 2.341, 14.014], [9.068, 0.481, 15.747], [0.326, 3.626, 15.2], [4.458, 1.168, 15.289], [7.536, 4.497, 10.456], [10.42, 7.146, 11.945], [2.189, 3.752, 18.372], [2.877, 3.277, 12.446], [3.929, 9.556, 15.918], [9.772, 2.672, 12.028], [8.322, 4.795, 15.996], [4.656, 2.885, 17.303], [4.723, 6.144, 13.902], [7.073, 1.645, 16.065], [5.609, 7.399, 17.87], [9.393, 5.296, 13.63], [0.318, 7.373, 14.45]]}, "run_times": ["melt and quench of 2 cells with the learned potential PET-MAD, 64 runs (162 atoms): 4,202 to 8,250 s each on 4 vCPUs (AMD EPYC).", "r²SCAN relaxation, 127 runs (162 atoms): 141 to 1,299 s each on 16 vCPUs (AMD EPYC, Intel Xeon).", "HSE06 single point, 4 runs (162 atoms): 503 to 770 s each on 16 vCPUs (AMD EPYC, Intel Xeon)."]}